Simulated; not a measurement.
{"formula": "Y8Pt", "space_group": "P-62m", "property": "a calculation that gave no result", "of": {"calculation": "magnetocrystalline anisotropy", "settings": {"functional": "r2SCAN", "self-consistent": false}}, "method": {"name": "magnetocrystalline anisotropy, for the crystal as relaxed in r²SCAN", "program": "dft"}, "caution": "The crystal's structure or ground state is in some doubt; see the notes after the results.", "structure": {"cell": {"a": 9.21, "c": 3.731}, "sites": [["Y", "2c", "1/3", "2/3", 0], ["Y", "3f", 0.2405, 0, 0], ["Y", "3g", 0.6087, 0, 0.5], ["Pt", "1b", 0, 0, 0.5]], "relaxed_in": "r²SCAN", "starting_structure": "a calculated one from the Open Quantum Materials Database"}, "ground_state": {"method": "r²SCAN", "program": "dft", "energy_above_hull_meV_per_atom": 37, "magnetic_order": "ferromagnetic", "kind_of_order_is_decided_in_this_method": false}, "notes_on_the_results": {"notes": ["The anisotropy is not settled, since the spins' response to spin–orbit coupling could not be solved.", "The remaining notes are on the crystal's structure and ground state.", "The magnetic order is undecided, since the lowest states are too close to rank with confidence. DFT often gives a metal weak moments that the real one lacks, so this one's may not be real.", "Spin–orbit coupling takes the ground state's density of states at the Fermi level from 0.95 to 1.16 per eV per atom. So large a change may come from a sharp peak, and is then unreliable."]}, "run_times": {"this_calculation": ["r²SCAN single point with force-theorem magnetic anisotropy, stopped by an error (9 atoms, 160 k-points, spin-polarised): 56 s on 16 vCPUs (AMD EPYC)."]}}